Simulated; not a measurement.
{"material": "amorphous Ti₀.₉Ta₀.₁O₂.₀₅ on monolayer MoSe₂", "family": "amorphous insulators on monolayer channels", "design": {"channel": "MoSe2", "host": "Ti", "guest": "Ta", "share": 0.1, "nitrogen": 0}, "what": "one periodic stack of amorphous Ti₀.₉Ta₀.₁O₂.₀₅ and monolayer MoSe₂, with two interfaces", "formula": "Mo12Ta4Ti36H8O86Se24", "method": "A stack is periodic, with one perfect trigonal prismatic sheet of 12 formula units between the two faces of a film of the insulator. The film was melted and quenched alone by the learned potential PET-MAD, with every mass set to 25 u, and four hydrogens on each face, which extra anions balance (two H₂O in an oxide). Restraints kept it within 21 Å, the anions apart, and each hydrogen on an anion near its face. That potential, with D3's dispersion, laid the sheet on the film and set the stack's height. Then r²SCAN+rVV10 relaxed its atoms for up to about eight steps at Γ, and r²SCAN at one other k-point lined up the sheet and the film's middle by the potentials at their atoms. The insulator's edges are medians over 6 cells of the glass alone, which PET-MAD quenched and r²SCAN relaxed. They are from PBE0 with 1/ε∞ of exact exchange, in one snapshot of PET-MAD's zero-point and 300 K vibrations. The sheet is cut from the 2H crystal, as r²SCAN+rVV10 relaxes that. Its edges are the free sheet's in HSE06, each moved as spin–orbit coupling moves r²SCAN's. The code is our DFT code, but for the crystal, the spin–orbit shifts and the glass's ε∞, which are VASP's.", "check_against_measurements": {"summary": "This method failed its check, against 20 barriers for holes by photoemission on MoS₂ and WS₂ of one or more layers. A change of insulator was 1.31 eV off (root mean square), where 0.5 was allowed and predicting no change gives 1.28. The values were 1.0 eV off, and the worst, one each of TiO₂ and ZnO, 2.5 eV. Three changes of channel on silica were 0.95 eV off, against 0.57. Six conduction edges by internal photoemission were from 0.4 eV too low to 1.4 eV too high. These figures are from before hydrogen was tethered to the anions in the melt. The channel's gap, which the barrier for electrons subtracts, is unchecked, as are the density, the permittivity and the bonds.", "properties": {}}, "caveats": ["The barriers rest on the dipoles of the film's faces, which the potential and the assumed amount of hydrogen set, and the standard errors leave that out. The potential feels no long-range field, and nothing keeps a film unpolarised. So a stack's barriers are for the film's middle, between faces whose own can differ by 2 eV. An insulator that is grown on a sheet may meet it quite differently, and its screening of the sheet's gap isn't included.", "A stack has a gap if r²SCAN gives it over 0.3 eV at its one k-point. The others are averaged in, and the mean is unsound if they are the majority.", "By our own rule, a cell is partly crystallised if its cations' strongest Bragg peak is over half a perfect crystal's. Glassy ones have 0.15 to 0.4 of it, and some lie between.", "The hybrid's gaps of these glasses can miss those of real films by about 2 eV either way. Silica's is 9.9 eV against a measured 8.9 (Afanas'ev and Stesmans, 2000).", "The quick quench leaves defects in some films, such as molecules of water, or silicon with under four anions."], "this_stack": {"electron_barrier_ev": 0.226, "hole_barrier_ev": 2.629, "r2scan_gap_at_one_k_point_ev": 1.462}, "mean_of_all_stacks": {"electron_barrier_ev": 0.052, "hole_barrier_ev": 2.803, "percent_with_a_gap": 100.0}, "partly_crystallised": false, "strongest_bragg_peak_of_the_cations": 0.263, "closest_pair_across_without_hydrogen": {"atoms": "Se–O", "angstrom": 3.02}, "hydrogens_on_no_anion": 0, "oxygens_with_two_or_more_hydrogens": 1, "quench_ps": 13.8, "structure_from_learned_potential": {"lattice_angstrom": [[11.46, 0.0, 0.0], [-5.73, 9.924, 0.0], [0.0, 0.0, 24.383]], "sites_fractional": [["Mo", 0.1799, 0.6557, 0.0634], ["Se", 0.8448, 0.3224, 0.9966], ["Se", 0.8456, 0.3243, 0.1321], ["Mo", 0.3449, 0.9904, 0.0651], ["Se", 0.012, 0.6566, 0.9957], ["Se", 0.0141, 0.6555, 0.1297], ["Mo", 0.1781, 0.1564, 0.0649], ["Se", 0.8449, 0.8233, 0.9966], ["Se", 0.8459, 0.8244, 0.1323], ["Mo", 0.3425, 0.4879, 0.0654], ["Se", 0.0122, 0.1561, 0.9966], ["Se", 0.0112, 0.1569, 0.1323], ["Mo", 0.5115, 0.8237, 0.0654], ["Se", 0.1787, 0.4882, 0.9958], ["Se", 0.177, 0.49, 0.1326], ["Mo", 0.5121, 0.3253, 0.0657], ["Se", 0.1794, 0.991, 0.9965], ["Se", 0.1771, 0.9887, 0.1327], ["Mo", 0.6799, 0.6567, 0.0654], ["Se", 0.3449, 0.323, 0.9974], ["Se", 0.3439, 0.3228, 0.1333], ["Mo", 0.8449, 0.9903, 0.0647], ["Se", 0.5108, 0.654, 0.9992], ["Se", 0.5116, 0.6563, 0.1329], ["Mo", 0.6781, 0.1564, 0.0652], ["Se", 0.3459, 0.8252, 0.997], ["Se", 0.344, 0.8224, 0.1327], ["Mo", 0.8447, 0.4898, 0.0638], ["Se", 0.5117, 0.1594, 0.9983], ["Se", 0.5117, 0.1572, 0.1331], ["Mo", 0.0122, 0.8235, 0.0639], ["Se", 0.6776, 0.4903, 0.9967], ["Se", 0.6809, 0.4914, 0.1334], ["Mo", 0.0124, 0.3232, 0.0642], ["Se", 0.6778, 0.9899, 0.9973], ["Se", 0.6778, 0.9895, 0.1337], ["Ti", 0.8838, 0.615, 0.7775], ["O", 0.3575, 0.3022, 0.7494], ["Ti", 0.0174, 0.3164, 0.6832], ["Ti", 0.7354, 0.8373, 0.7639], ["O", 0.914, 0.801, 0.5308], ["Ti", 0.5691, 0.133, 0.8285], ["O", 0.401, 0.9162, 0.483], ["O", 0.5336, 0.8581, 0.3283], ["O", 0.51, 0.033, 0.8897], ["O", 0.6596, 0.7299, 0.6947], ["O", 0.5846, 0.766, 0.8022], ["O", 0.602, 0.0743, 0.4226], ["O", 0.7252, 0.2997, 0.3858], ["Ti", 0.6045, 0.8284, 0.6491], ["Ti", 0.8028, 0.7018, 0.67], ["O", 0.7254, 0.6676, 0.6024], ["O", 0.2643, 0.6383, 0.521], ["O", 0.2164, 0.9304, 0.6331], ["O", 0.997, 0.7024, 0.8367], ["O", 0.0549, 0.0416, 0.58], ["O", 0.4767, 0.4751, 0.8183], ["Ti", 0.0773, 0.89, 0.573], ["O", 0.6782, 0.3662, 0.6016], ["Ti", 0.6571, 0.1942, 0.57], ["Ti", 0.9813, 0.8006, 0.4588], ["O", 0.6728, 0.6975, 0.4811], ["Ti", 0.2834, 0.5786, 0.45], ["Ti", 0.7337, 0.7793, 0.5459], ["O", 0.885, 0.1975, 0.4466], ["O", 0.1223, 0.8112, 0.4176], ["Ti", 0.4852, 0.3243, 0.5665], ["O", 0.3954, 0.1313, 0.4288], ["Ti", 0.9055, 0.6882, 0.303], ["Ti", 0.8714, 0.3188, 0.8004], ["O", 0.2285, 0.9816, 0.8379], ["Ti", 0.1673, 0.738, 0.3469], ["Ti", 0.296, 0.4081, 0.7979], ["O", 0.1051, 0.8035, 0.7406], ["O", 0.2245, 0.6197, 0.3941], ["O", 0.3202, 0.0637, 0.7301], ["O", 0.1647, 0.9309, 0.5062], ["O", 0.0941, 0.05, 0.7576], ["Ti", 0.5525, 0.5203, 0.4517], ["O", 0.3931, 0.3469, 0.6294], ["Ti", 0.1874, 0.2311, 0.6076], ["O", 0.3484, 0.8881, 0.3805], ["O", 0.446, 0.1491, 0.6271], ["Ti", 0.8779, 0.0387, 0.4433], ["Ti", 0.4065, 0.9666, 0.6268], ["O", 0.4898, 0.7838, 0.8901], ["Ti", 0.2901, 0.9545, 0.4464], ["Ta", 0.9296, 0.3538, 0.4957], ["Ti", 0.1632, 0.8123, 0.8106], ["Ti", 0.8196, 0.4938, 0.3875], ["O", 0.7181, 0.9158, 0.4049], ["O", 0.1919, 0.3875, 0.642], ["O", 0.1229, 0.407, 0.4656], ["O", 0.0154, 0.4588, 0.5591], ["O", 0.819, 0.1859, 0.565], ["O", 0.5776, 0.3487, 0.7089], ["O", 0.8907, 0.6759, 0.2288], ["O", 0.5384, 0.4672, 0.5284], ["O", 0.9712, 0.2586, 0.8426], ["O", 0.678, 0.1785, 0.658], ["Ta", 0.0105, 0.1588, 0.7916], ["Ti", 0.3925, 0.683, 0.814], ["O", 0.1907, 0.2299, 0.831], ["Ti", 0.4306, 0.8078, 0.5316], ["O", 0.7436, 0.2616, 0.8632], ["Ti", 0.8984, 0.0809, 0.5795], ["O", 0.6134, 0.405, 0.4323], ["O", 0.7543, 0.5257, 0.3267], ["Ti", 0.7489, 0.7638, 0.3907], ["Ti", 0.1306, 0.9479, 0.6954], ["Ti", 0.6613, 0.0785, 0.7205], ["O", 0.9694, 0.8501, 0.6561], ["O", 0.9527, 0.4869, 0.7804], ["O", 0.0872, 0.1469, 0.4395], ["O", 0.2904, 0.7599, 0.814], ["O", 0.0927, 0.8144, 0.3062], ["O", 0.1314, 0.333, 0.7473], ["O", 0.2923, 0.2481, 0.5395], ["O", 0.7235, 0.4961, 0.805], ["O", 0.9847, 0.5895, 0.3493], ["O", 0.0718, 0.2488, 0.5451], ["O", 0.8865, 0.1994, 0.7436], ["Ti", 0.5468, 0.386, 0.7846], ["Ti", 0.1403, 0.6255, 0.5852], ["O", 0.9108, 0.3849, 0.6694], ["O", 0.9308, 0.9043, 0.4246], ["O", 0.8258, 0.7875, 0.3254], ["O", 0.8595, 0.9871, 0.8054], ["O", 0.7193, 0.9567, 0.7123], ["O", 0.8372, 0.7492, 0.756], ["O", 0.7017, 0.2444, 0.7642], ["Ta", 0.5146, 0.8963, 0.4024], ["O", 0.8395, 0.6564, 0.423], ["O", 0.8303, 0.9755, 0.5122], ["O", 0.2003, 0.137, 0.6645], ["O", 0.3507, 0.5736, 0.7501], ["O", 0.5701, 0.793, 0.5621], ["O", 0.7324, 0.2794, 0.5001], ["Ti", 0.5789, 0.2261, 0.4465], ["O", 0.4441, 0.665, 0.6425], ["O", 0.3567, 0.4469, 0.4522], ["O", 0.0501, 0.7089, 0.5801], ["Ti", 0.7401, 0.3705, 0.6705], ["O", 0.3201, 0.8033, 0.5896], ["O", 0.462, 0.7466, 0.4547], ["O", 0.506, 0.9229, 0.6749], ["O", 0.543, 0.0046, 0.7802], ["Ta", 0.1902, 0.2857, 0.484], ["O", 0.2926, 0.5249, 0.8493], ["O", 0.4686, 0.2206, 0.822], ["O", 0.2578, 0.7069, 0.2898], ["O", 0.8254, 0.5603, 0.6947], ["O", 0.5126, 0.2063, 0.5235], ["O", 0.7758, 0.9225, 0.6124], ["O", 0.5834, 0.6146, 0.3869], ["O", 0.9315, 0.481, 0.4513], ["O", 0.9812, 0.1678, 0.6465], ["O", 0.1763, 0.6035, 0.6597], ["Ti", 0.3941, 0.2291, 0.682], ["Ti", 0.2645, 0.1223, 0.7927], ["Ti", 0.2967, 0.5542, 0.6765], ["O", 0.5358, 0.0093, 0.5713], ["H", 0.2753, 0.6351, 0.2987], ["H", 0.9735, 0.7497, 0.2147], ["H", 0.4536, 0.8247, 0.3053], ["H", 0.7677, 0.2451, 0.386], ["H", 0.4859, 0.9394, 0.8939], ["H", 0.7694, 0.2455, 0.8989], ["H", 0.4725, 0.7267, 0.9223], ["H", 0.5804, 0.8102, 0.8776]]}, "structure_after_r2scan": {"lattice_angstrom": [[11.46, 0.0, 0.0], [-5.73, 9.924, 0.0], [0.0, 0.0, 24.383]], "sites_fractional": [["Mo", 0.2088, 0.6586, 0.063], ["Se", 0.8738, 0.3255, 0.995], ["Se", 0.8747, 0.3266, 0.1312], ["Mo", 0.3741, 0.994, 0.064], ["Se", 0.0419, 0.6594, 0.9946], ["Se", 0.0434, 0.6595, 0.1294], ["Mo", 0.2076, 0.1591, 0.0632], ["Se", 0.8747, 0.8263, 0.9945], ["Se", 0.8756, 0.828, 0.131], ["Mo", 0.3725, 0.491, 0.0639], ["Se", 0.0414, 0.1594, 0.9945], ["Se", 0.0404, 0.1593, 0.131], ["Mo", 0.541, 0.827, 0.0638], ["Se", 0.2082, 0.4922, 0.9946], ["Se", 0.2067, 0.4919, 0.1318], ["Mo", 0.5416, 0.3281, 0.0641], ["Se", 0.2089, 0.9938, 0.9947], ["Se", 0.2067, 0.9927, 0.1317], ["Mo", 0.7098, 0.6598, 0.0636], ["Se", 0.3745, 0.3262, 0.9953], ["Se", 0.3732, 0.3253, 0.1321], ["Mo", 0.874, 0.9929, 0.0626], ["Se", 0.5405, 0.6575, 0.9972], ["Se", 0.5415, 0.6593, 0.1316], ["Mo", 0.7073, 0.1594, 0.0636], ["Se", 0.3734, 0.8276, 0.9965], ["Se", 0.3741, 0.8262, 0.132], ["Mo", 0.8737, 0.4926, 0.0628], ["Se", 0.5409, 0.1623, 0.9965], ["Se", 0.5415, 0.1606, 0.1321], ["Mo", 0.0418, 0.8272, 0.0626], ["Se", 0.7075, 0.4928, 0.9949], ["Se", 0.7091, 0.4937, 0.132], ["Mo", 0.0414, 0.3262, 0.0628], ["Se", 0.7065, 0.9927, 0.9949], ["Se", 0.7082, 0.9931, 0.1316], ["Ti", 0.8723, 0.6095, 0.778], ["O", 0.3452, 0.2975, 0.7502], ["Ti", 0.0051, 0.3083, 0.6859], ["Ti", 0.724, 0.8313, 0.7629], ["O", 0.9103, 0.8085, 0.5298], ["Ti", 0.5546, 0.1255, 0.8298], ["O", 0.3981, 0.9195, 0.4815], ["O", 0.5201, 0.8555, 0.3299], ["O", 0.4857, 0.0168, 0.8876], ["O", 0.6542, 0.7284, 0.6927], ["O", 0.5695, 0.7587, 0.7982], ["O", 0.5984, 0.0779, 0.4226], ["O", 0.7188, 0.3019, 0.3846], ["Ti", 0.5977, 0.8289, 0.6483], ["Ti", 0.7962, 0.699, 0.6693], ["O", 0.7216, 0.669, 0.6011], ["O", 0.2604, 0.6416, 0.5218], ["O", 0.2086, 0.9315, 0.6336], ["O", 0.985, 0.6971, 0.8368], ["O", 0.0489, 0.0453, 0.5801], ["O", 0.4676, 0.4754, 0.8165], ["Ti", 0.0742, 0.8951, 0.5724], ["O", 0.6741, 0.3656, 0.6033], ["Ti", 0.6511, 0.1966, 0.5702], ["Ti", 0.9736, 0.8039, 0.4581], ["O", 0.6673, 0.6987, 0.4807], ["Ti", 0.2804, 0.5829, 0.4506], ["Ti", 0.7289, 0.7817, 0.5453], ["O", 0.8808, 0.2021, 0.4472], ["O", 0.1179, 0.817, 0.4189], ["Ti", 0.4732, 0.3227, 0.5665], ["O", 0.3926, 0.1379, 0.4292], ["Ti", 0.9031, 0.691, 0.3035], ["Ti", 0.8572, 0.3125, 0.8028], ["O", 0.2172, 0.9758, 0.8382], ["Ti", 0.1618, 0.7459, 0.3476], ["Ti", 0.2835, 0.4016, 0.7983], ["O", 0.0974, 0.8014, 0.7414], ["O", 0.2205, 0.6282, 0.3964], ["O", 0.3103, 0.0623, 0.7301], ["O", 0.1659, 0.9398, 0.5075], ["O", 0.0826, 0.0444, 0.7585], ["Ti", 0.5477, 0.5222, 0.4522], ["O", 0.3837, 0.3478, 0.6306], ["Ti", 0.1796, 0.2341, 0.609], ["O", 0.3428, 0.8969, 0.3802], ["O", 0.4377, 0.151, 0.6271], ["Ti", 0.8707, 0.0417, 0.4422], ["Ti", 0.4, 0.9697, 0.6275], ["O", 0.4869, 0.7728, 0.8895], ["Ti", 0.2862, 0.9614, 0.4462], ["Ta", 0.9252, 0.3595, 0.4953], ["Ti", 0.152, 0.8065, 0.8115], ["Ti", 0.8111, 0.4965, 0.3878], ["O", 0.7101, 0.9184, 0.4047], ["O", 0.1813, 0.3882, 0.6462], ["O", 0.1182, 0.412, 0.4666], ["O", 0.0088, 0.4622, 0.5593], ["O", 0.8134, 0.1883, 0.5661], ["O", 0.5671, 0.3468, 0.71], ["O", 0.8921, 0.6599, 0.2306], ["O", 0.5324, 0.4676, 0.5291], ["O", 0.9565, 0.2511, 0.8449], ["O", 0.6666, 0.1754, 0.6596], ["Ta", 0.9972, 0.1517, 0.795], ["Ti", 0.3797, 0.6754, 0.815], ["O", 0.1802, 0.2234, 0.8325], ["Ti", 0.4265, 0.8127, 0.532], ["O", 0.7267, 0.2516, 0.8651], ["Ti", 0.8923, 0.0825, 0.5787], ["O", 0.6157, 0.4113, 0.4334], ["O", 0.7468, 0.5275, 0.3278], ["Ti", 0.7414, 0.7662, 0.3895], ["Ti", 0.1215, 0.9464, 0.6965], ["Ti", 0.6526, 0.0756, 0.7219], ["O", 0.9613, 0.8492, 0.6566], ["O", 0.9409, 0.4797, 0.7814], ["O", 0.0821, 0.1499, 0.4405], ["O", 0.2794, 0.7533, 0.8151], ["O", 0.0884, 0.8238, 0.3077], ["O", 0.1166, 0.3202, 0.7501], ["O", 0.285, 0.2505, 0.5405], ["O", 0.7131, 0.4896, 0.8061], ["O", 0.9801, 0.5974, 0.35], ["O", 0.0673, 0.2545, 0.547], ["O", 0.8725, 0.1918, 0.7461], ["Ti", 0.5364, 0.3818, 0.7855], ["Ti", 0.1347, 0.6307, 0.5837], ["O", 0.9027, 0.381, 0.6713], ["O", 0.9231, 0.908, 0.4236], ["O", 0.8186, 0.7883, 0.3247], ["O", 0.8456, 0.9791, 0.806], ["O", 0.7097, 0.9525, 0.7119], ["O", 0.8255, 0.7424, 0.7563], ["O", 0.6901, 0.2409, 0.7652], ["Ta", 0.5062, 0.8987, 0.4037], ["O", 0.8337, 0.6617, 0.4228], ["O", 0.8229, 0.9778, 0.5114], ["O", 0.1905, 0.1362, 0.665], ["O", 0.3316, 0.5657, 0.7504], ["O", 0.564, 0.7931, 0.5616], ["O", 0.7269, 0.2807, 0.5002], ["Ti", 0.5769, 0.2295, 0.4464], ["O", 0.4365, 0.6661, 0.6422], ["O", 0.3515, 0.4492, 0.4533], ["O", 0.0431, 0.7131, 0.5775], ["Ti", 0.7316, 0.3669, 0.6726], ["O", 0.3138, 0.8089, 0.5887], ["O", 0.4584, 0.7495, 0.4556], ["O", 0.4974, 0.9209, 0.6747], ["O", 0.5321, 0.9995, 0.7801], ["Ta", 0.1834, 0.2892, 0.4848], ["O", 0.2808, 0.5173, 0.8503], ["O", 0.4561, 0.2154, 0.8224], ["O", 0.2501, 0.7111, 0.2906], ["O", 0.8179, 0.5574, 0.6954], ["O", 0.5076, 0.2088, 0.524], ["O", 0.7692, 0.924, 0.6118], ["O", 0.5767, 0.6141, 0.3872], ["O", 0.9261, 0.4864, 0.4518], ["O", 0.9725, 0.1643, 0.6474], ["O", 0.1704, 0.6124, 0.6582], ["Ti", 0.3835, 0.2291, 0.683], ["Ti", 0.2523, 0.117, 0.7943], ["Ti", 0.2867, 0.5594, 0.6762], ["O", 0.5307, 0.011, 0.5719], ["H", 0.2629, 0.6353, 0.2975], ["H", 0.9815, 0.7039, 0.2144], ["H", 0.4418, 0.8269, 0.3061], ["H", 0.7612, 0.2471, 0.384], ["H", 0.4718, 0.9274, 0.8946], ["H", 0.7537, 0.239, 0.9013], ["H", 0.4759, 0.7157, 0.9212], ["H", 0.5776, 0.8042, 0.8757]]}, "definitions": "The barrier for holes is the channel's valence edge less the insulator's, and that for electrons is the insulator's conduction edge less the channel's. By our own rule, the glass's valence edge passes over one filled level for every 20 anions, which in oxides usually puts it 0.2 to 0.7 eV under the highest, and with nitrogen can put it further. Its conduction edge passes over up to as many empty levels that are spread over fewer than ten atoms.", "run_times": ["r²SCAN and HSE06 on the channel in our DFT code, 2 runs (3 to 12 atoms): 10 to 58 s each on 16 vCPUs (AMD EPYC).", "melt, quench and vibrations of the glass with PET-MAD, 6 runs (107 atoms): 2,342 to 2,543 s each on 4 vCPUs (AMD EPYC).", "r²SCAN relaxation of the glass in our DFT code, 6 runs (107 atoms): 296 to 766 s each on 16 vCPUs (AMD EPYC).", "levels of the glass in our DFT code, once with HSE06 and twice with dielectric-dependent PBE0, 6 runs (107 atoms): 340 to 568 s each on 16 vCPUs (AMD EPYC, Intel Xeon).", "melt and quench of the film with PET-MAD, 16 runs (134 atoms): 2,154 to 2,543 s each on 4 vCPUs (AMD EPYC, Intel Xeon).", "relaxation of the sheet on the film with PET-MAD and D3, 16 runs (170 atoms): 380 to 1,174 s each on 4 vCPUs (AMD EPYC, Intel Xeon).", "r²SCAN+rVV10 relaxation of the stack in our DFT code, 16 runs (170 atoms): 89 to 233 s each on 16 vCPUs (AMD EPYC, Intel Xeon)."]}